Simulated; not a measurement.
{"title": "On Cu(111) with an adatom, one Cu atom takes 1 Cl and then 1 PEt₃", "sort": "ligands on a metal's adatom", "process": "A model of a step in thermal atomic layer etching. Materials and reagents are varied systematically, so this pair needn't be a known or workable etch.", "surface": "Cu(111) with an adatom. The reacting atom is the added Cu. It starts with 3 Cu as neighbours.", "notation": "Each energy is that of its equation's right side less the left, so it's negative where energy is released. What isn't in square brackets is a gas. PEt₃ is triethylphosphine.", "series": [{"series": "On a face-centred cubic metal's (111) face with an adatom, a metal atom takes 1 Cl and then 1 PEt₃", "what_changes": "the metal", "here": "Cu"}, {"series": "On Cu(111) with an adatom, one Cu atom takes 1 Cl and then 1 of a neutral base", "what_changes": "the ligand", "here": "PEt₃"}], "method": {"slab": "The slab was cut from the crystal at r²SCAN+rVV10's lattice, with 3 atomic layers, of which the lowest is held at the bulk's places. One further atom sits where the crystal would go on. For this record DFT relaxed all but the 25 held atoms of the slab's 76 (Cu₇₆), in a periodic cell of 12.59 by 12.59 Å at 60° (1.37 nm²) that is 25 Å high.", "dft": "Plane-wave PAW DFT in our DFT code, with a cutoff of 570 eV (around which the plane waves fade out), a 3×3 mesh of k-points centred on Γ, Gaussian smearing of 0.1 eV and a dipole correction. Each gas is one molecule in a box, at the same cutoff. Structures were converged on r²SCAN+rVV10's own forces, to 0.03 eV/Å unless a doubt says otherwise, by our optimiser, in which a learned potential only chooses the next point. Each energy is then a single point with a search for lower electronic states, magnetic ones included. The values in rev-vdW-DF2 and RPBE are such single points on r²SCAN+rVV10's structures, and not those methods' own minima or saddles. RPBE has no dispersion term, so can put a state that dispersion binds, as it does a large adsorbed molecule, far too high.", "search": "Each changed surface was searched with the potential PET-MAD-S 1.6, learned from r²SCAN without spin, with D3(BJ) added, in 144 relaxations from random starts, short hot dynamics and ligands placed anew. The lowest forms were then annealed and ranked again by a second learned potential, for further starts. Only forms in which every ligand is whole and bonded to the reacting atom, and no other metal atom has moved by over 1.6 Å, were counted. Each ligand also had to be no more than 0.3 Å further from the adatom than from the terrace. Molecules' shapes and spins were searched with the learned potential OrbMol-v2. DFT relaxed the lowest one or few of each, and its own lowest is given. A lower form may exist.", "crystal": "The bulk crystal is Cu in the space group Fm-3m, relaxed in r²SCAN+rVV10, with a 22×22×22 mesh of k-points."}, "known_errors": ["This sort of step hasn't been checked against measurements on surfaces.", "A search with twice the effort and another seed led DFT to a form of one of the changed surfaces over 0.1 eV lower in 11 of 46 repeated cases (by up to 1.33 eV). Those repeats were made without any deeper search. On halides, slabs with 1.5 to 2.1 times the atoms changed 12 cases' energies by 0.076 eV on average (2.1% of their mean size), and by at most 0.22. VASP, on the same structures and where it found the same total moments, changed 26 cases' energies by 0.035 eV on average (1.3% of their mean size), and by at most 0.18. A finer k-mesh changed 24 cases' energies by 0.007 eV on average (0.2% of their mean size), and by at most 0.08.", "Molecules and crystals passed our check of the changes between like cases, against measured or tabulated enthalpies, which include the vibrations that these energies lack. r²SCAN+rVV10's mean errors, with their shares of the enthalpies' mean size, were 0.17 eV (5%) for 19 sublimations of halides, 0.10 eV (9%) for 13 gaseous dimers and adducts, 0.31 eV (33%) for 9 gas reactions that each exchange two to four F for Cl (half of it from InF₃ alone) and 0.33 eV (35%) for 4 reactions that form gaseous acetylacetonates. In the first two groups its values mostly lie above the enthalpies. On r²SCAN+rVV10's structures the four shares were 4, 8, 50 and 52% in HSE06-D3(BJ); 11, 10, 39 and 46% in rev-vdW-DF2; 43, 42, 41 and 53% in RPBE; 4, 5, 35 and 24% in ωB97M-V.", "Energies are electronic ones, extrapolated to no smearing, with no zero-point, thermal or entropy terms and no spin–orbit coupling. They hold for this slab and coverage, and the slab's size wasn't varied for this case.", "These are differences between minima. No barrier was calculated, nor any decomposition of the ligands, and each gas is the one written molecule, though some would condense or form larger ones."], "values": [{"quantity": "energy to take up the last ligand", "definition": "[the surface with 1 Cl on its Cu atom] + PEt₃ → [the surface with 1 Cl and 1 PEt₃ on its Cu atom]", "eV": {"r²SCAN+rVV10": -2.2, "rev-vdW-DF2": -1.91, "RPBE": -0.79}, "agreement": "The 2 methods with dispersion agree on the sign, and span 0.29 eV, or 13% of r²SCAN+rVV10's value. RPBE, without dispersion, has the same sign as r²SCAN+rVV10."}, {"quantity": "energy for the atom to leave with its ligands", "definition": "[the surface with 1 Cl and 1 PEt₃ on its Cu atom] → [the surface without its Cu atom] + CuCl(PEt₃)", "eV": {"r²SCAN+rVV10": 2.31, "rev-vdW-DF2": 1.8, "RPBE": 0.17}, "agreement": "The 2 methods with dispersion agree on the sign, and span 0.51 eV, or 22% of r²SCAN+rVV10's value. RPBE, without dispersion, has the same sign as r²SCAN+rVV10."}, {"quantity": "energy of the whole removal from this site", "definition": "[the starting surface] + HCl + PEt₃ → [the surface without its Cu atom] + CuCl(PEt₃) + 0.5 H₂", "eV": {"r²SCAN+rVV10": -1.27, "rev-vdW-DF2": -1.22, "RPBE": -1.31}, "agreement": "The 2 methods with dispersion agree on the sign, and span 0.05 eV, or 4% of r²SCAN+rVV10's value. RPBE, without dispersion, has the same sign as r²SCAN+rVV10."}, {"quantity": "energy of the whole removal from the bulk crystal", "definition": "[one Cu atom's share of the bulk crystal] + HCl + PEt₃ → CuCl(PEt₃) + 0.5 H₂", "eV": {"r²SCAN+rVV10": -0.3, "rev-vdW-DF2": -0.39, "RPBE": -0.59}, "agreement": "The 2 methods with dispersion agree on the sign, and span 0.09 eV, or 30% of r²SCAN+rVV10's value. RPBE, without dispersion, has the same sign as r²SCAN+rVV10."}], "states": {"about": "All of these are r²SCAN+rVV10's, unless a key names another method. An atom's number is its place in the cell, and a bonded neighbour is any atom within about 1.3 times the sum of the covalent radii. Where a molecule has no bound empty level, its LUMO is a state of its box. A d band's centre is taken from 10 eV below the Fermi level to 5 eV above. The dipole is the whole cell's, and is positive where its positive end is on top. Numbers differ from state to state. Positions are those of the reacting atom, its ligands and their bonded neighbours, or of the atoms around a vacancy, with the vacuum along +z.", "each": [{"state": "the starting surface", "formula": "Cu₇₆", "bonded_neighbours_Å": {"Cu76": "Cu64 2.35, Cu68 2.35, Cu63 2.36"}, "bonds_that_tie_it_to_the_surface_Å": {"Cu76": [2.35, 2.35, 2.36]}, "bader_charges_e": {"Cu76": 0.03}, "work_function_eV": 4.63, "d_band_centres_from_the_fermi_level_eV": {"Cu76": -1.97}, "dipole_e_Å": 0.21, "positions_Å": "Cu63 7.53 4.35 10.07; Cu64 10.09 4.35 10.07; Cu68 8.81 6.57 10.07; Cu76 8.82 5.09 11.90"}, {"state": "the surface with 1 Cl on its Cu atom", "formula": "Cu₇₆Cl", "other_starts_relaxed_by_dft_lie_higher_by_eV": [0.0, 0.0, 0.23], "bonded_neighbours_Å": {"Cu76": "Cl77 2.20, Cu68 2.34, Cu64 2.34, Cu63 2.44"}, "bonds_that_tie_it_to_the_surface_Å": {"Cu76": [2.34, 2.34, 2.44]}, "ligands'_bonds_to_metal_atoms_Å": ["Cl: Cl77–Cu69 2.38, Cl77–Cu76 2.20"], "rise_from_its_starting_place_Å": -0.04, "bader_charges_e": {"Cu76": 0.28, "Cl77": -0.56}, "work_function_eV": 4.91, "d_band_centres_from_the_fermi_level_eV": {"Cu76": -2.21}, "dipole_e_Å": -0.04}, {"state": "the surface with 1 Cl and 1 PEt₃ on its Cu atom", "formula": "Cu₇₆PC₆H₁₅Cl", "other_starts_relaxed_by_dft_lie_higher_by_eV": [0.0, 0.0, 0.0], "bonded_neighbours_Å": {"Cu76": "P77 2.19, Cl99 2.31, Cu64 2.44, Cu68 2.45, Cu63 2.48"}, "bonds_that_tie_it_to_the_surface_Å": {"Cu76": [2.44, 2.45, 2.48]}, "ligands'_bonds_to_metal_atoms_Å": ["PEt₃: P77–Cu76 2.19", "Cl: Cl99–Cu59 2.42, Cl99–Cu76 2.31"], "rise_from_its_starting_place_Å": 0.11, "bader_charges_e": {"Cu76": 0.27, "P77": 1.7, "Cl99": -0.59, "sum over the ligands": -0.37}, "work_function_eV": 3.7, "d_band_centres_from_the_fermi_level_eV": {"Cu76": -2.59}, "dipole_e_Å": 0.85, "positions_Å": "Cu59 8.79 2.17 10.16; Cu63 7.51 4.38 10.03; Cu64 10.10 4.38 10.05; Cu68 8.80 6.56 10.08; Cu76 8.84 5.05 12.02; P77 7.93 6.25 13.62; C78 8.50 5.80 15.31; C79 9.98 5.44 15.38; C80 8.11 8.07 13.53; C81 9.54 8.58 13.60; C82 6.11 6.05 13.69; C83 5.65 4.60 13.70; H84 8.25 6.62 15.98; H85 7.90 4.94 15.62; H86 10.62 6.26 15.04; H87 10.27 5.19 16.40; H88 10.20 4.57 14.75; H89 7.65 8.36 12.57; H90 7.49 8.50 14.32; H91 9.98 8.42 14.59; H92 10.18 8.08 12.86; H93 9.57 9.65 13.39; H94 5.74 6.60 14.56; H95 5.72 6.56 12.80; H96 6.00 4.06 14.58; H97 6.01 4.07 12.81; H98 4.56 4.54 13.68; Cl99 9.68 2.92 12.28"}, {"state": "PEt₃", "formula": "PC₆H₁₅", "other_starts_relaxed_by_dft_lie_higher_by_eV": [0.1], "bader_charges_e": {"P1": 1.51}}, {"state": "the surface without its Cu atom", "formula": "Cu₇₅", "work_function_eV": 4.79, "dipole_e_Å": 0.0}, {"state": "CuCl(PEt₃)", "formula": "CuPC₆H₁₅Cl", "other_starts_relaxed_by_dft_lie_higher_by_eV": [0.11], "bonded_neighbours_Å": {"Cu1": "Cl2 2.07, P3 2.11"}, "bader_charges_e": {"Cu1": 0.37, "Cl2": -0.66, "P3": 1.72}, "homo_lumo_gap_eV": {"r²SCAN+rVV10": 4.66}, "positions_Å": "Cu1 7.54 7.74 7.65; Cl2 6.13 6.29 7.22; P3 8.98 9.20 8.11; C4 10.38 8.58 9.13; C5 11.16 7.48 8.42; C6 9.78 9.98 6.65; C7 10.91 10.96 6.93; C8 8.34 10.62 9.08; C9 7.55 10.18 10.31; H10 9.94 8.20 10.05; H11 11.02 9.42 9.40; H12 11.94 7.08 9.08; H13 10.51 6.66 8.14; H14 11.65 7.85 7.52; H15 10.12 9.16 6.02; H16 8.97 10.45 6.09; H17 10.57 11.80 7.54; H18 11.28 11.38 5.99; H19 11.74 10.49 7.44; H20 9.18 11.27 9.36; H21 7.70 11.20 8.41; H22 6.72 9.53 10.03; H23 8.18 9.63 11.02; H24 7.15 11.05 10.84"}, {"state": "HCl", "formula": "HCl", "bonded_neighbours_Å": {"H1": "Cl2 1.28"}, "bader_charges_e": {"H1": 0.29, "Cl2": -0.29}}, {"state": "H₂", "formula": "H₂", "bonded_neighbours_Å": {"H1": "H2 0.74"}, "bader_charges_e": {"H1": 0.0, "H2": 0.0}}]}, "run_times": ["r²SCAN+rVV10 relaxation in our DFT code, with the learned potential PET-MAD choosing the steps, 10 runs (75 to 99 atoms): 190 to 588 s each on 16 vCPUs (AMD EPYC, Intel Xeon).", "r²SCAN+rVV10 single point in our DFT code, with a search for lower electronic states, 10 runs (75 to 99 atoms): 805 to 1,931 s each on 16 vCPUs (AMD EPYC, Intel Xeon).", "rev-vdW-DF2 single point in our DFT code, with a search for lower electronic states, 4 runs (75 to 99 atoms): 453 to 723 s each on 16 vCPUs (AMD EPYC, Intel Xeon).", "RPBE single point in our DFT code, with a search for lower electronic states, 4 runs (75 to 99 atoms): 317 to 1,069 s each on 16 vCPUs (AMD EPYC, Intel Xeon).", "search for low forms with the learned potential PET-MAD and D3(BJ), 3 runs (75 to 99 atoms): 956 to 1,576 s each on 16 vCPUs (AMD EPYC, Intel Xeon).", "anneals by molecular dynamics, and relaxations with a learned potential, and not DFT, 3 runs (75 to 99 atoms): 78 to 102 s each on one shared H100.", "search for a molecule's low forms with the learned potential OrbMol-v2, 4 runs (2 to 24 atoms): 9 to 186 s each on 8 vCPUs (AMD EPYC, Intel Xeon).", "r²SCAN+rVV10 relaxation of a molecule in our DFT code, with the learned potential OrbMol-v2 choosing the steps, 6 runs (2 to 24 atoms): 10 to 44 s each on 16 vCPUs (AMD EPYC).", "r²SCAN+rVV10 single point of a molecule in our DFT code, with a search for lower electronic states, 4 runs (2 to 22 atoms): 37 to 63 s each on 8 vCPUs (AMD EPYC).", "rev-vdW-DF2 single point of a molecule in our DFT code, with a search for lower electronic states, 3 runs (2 to 22 atoms): 16 to 40 s each on 8 vCPUs (AMD EPYC).", "RPBE single point of a molecule in our DFT code, with a search for lower electronic states, 3 runs (2 to 22 atoms): 8 to 18 s each on 8 vCPUs (AMD EPYC).", "r²SCAN+rVV10 single point of a molecule in our DFT code, with a search for lower electronic states, 2 runs (24 atoms): 115 to 137 s each on 16 vCPUs (Intel Xeon).", "rev-vdW-DF2 single point of a molecule in our DFT code, with a search for lower electronic states (24 atoms): 28 s on 16 vCPUs (AMD EPYC).", "RPBE single point of a molecule in our DFT code, with a search for lower electronic states (24 atoms): 25 s on 16 vCPUs (AMD EPYC).", "r²SCAN+rVV10 single point of the bulk crystal in our DFT code, with a search for lower electronic states (1 atoms): 5 s on 16 vCPUs (AMD EPYC).", "rev-vdW-DF2 single point of the bulk crystal in our DFT code, with a search for lower electronic states (1 atoms): 6 s on 16 vCPUs (AMD EPYC).", "RPBE single point of the bulk crystal in our DFT code, with a search for lower electronic states (1 atoms): 5 s on 16 vCPUs (AMD EPYC)."]}